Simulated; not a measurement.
{"formula": "Ca3C3Cl2", "space_group": "Cmcm", "property": "orbital make-up of the electronic states", "method": {"name": "r²SCAN, with Löwdin's projections of the states", "program": "our DFT code", "known_error": "In our tests on 61 crystals, our DFT code and VASP agreed within 0.05 eV on a centre and 1 point on a share nine times in ten, but another choice of orbitals often changes a share by 10 to 60% of itself, and typically moves a centre by 0.1 eV, or by 0.3 for an early metal's d and 0.7 for a metal's p."}, "notes": ["Our DFT code projects the states on free atoms' orbitals, made orthogonal by Löwdin's method, and our own script averages over energy, so counts and shares are approximate.", "A shell's centre is the mean energy of the middle 80% of its filled states, over all its element's atoms, and its marks are the means around their 10% and 90% points. Its count includes its share of the bonds, so a formally empty shell has one too.", "Energies are from the valence-band top, and states are counted down to −17 eV. A shell may have gaps between its marks, so its centre is a mean and needn't be a level. Weight in a distant band can pull a mark far out, and the centre too.", "The shares of the highest filled and the lowest empty state are means over any states that are degenerate with them. Those within 0.3 eV can differ, since a flatter band nearby can outweigh that state.", "The rest of the states lies in shells that aren't named, such as most elements' outer s, or in no orbital, as between the atoms. Most metals' empty p shells aren't projected on, so their neighbours' counts and shares take in part of that weight.", "The empty d shell of Ca is projected on for the shares, and not for the counts.", "The d shell of Ca is wide enough to take in part of the neighbours' states, so its weight in the filled states can be too high.", "The remaining notes are on the crystal's structure and ground state.", "The gap in r²SCAN is typically 20 to 30% too narrow, by our tests."], "values": {"filled_shells": {"C 2p": {"electrons_per_atom": 3.6, "centre_eV": null, "lower_mark_eV": null, "upper_mark_eV": -0.4}, "Cl 3p": {"electrons_per_atom": 5.8, "centre_eV": -4.92, "lower_mark_eV": -5.8, "upper_mark_eV": -3.9}}, "shares_within_0.3_eV_of_the_valence_band_top_percent": {"C 2p": 75, "Ca 3d": 22, "Cl 3p": 1, "the rest": 2}, "shares_within_0.3_eV_of_the_conduction_band_bottom_percent": {"Ca 3d": 68, "C 2p": 19, "Cl 3p": 1, "the rest": 12}, "shares_of_the_highest_filled_state_percent": {"C 2p": 76, "Ca 3d": 22, "Cl 3p": 1, "the rest": 1}, "shares_of_the_lowest_empty_state_percent": {"Ca 3d": 71, "C 2p": 13, "the rest": 16}}, "structure": {"cell": {"a": 3.835, "b": 13.404, "c": 11.508}, "sites": [["Ca", "4c", 0, 0.1215, 0.25], ["Ca", "8f", 0, 0.3438, 0.0611], ["C", "4c", 0, 0.7428, 0.25], ["C", "8f", 0, 0.2671, 0.6353], ["Cl", "4a", 0, 0, 0], ["Cl", "4c", 0, 0.4709, 0.25]], "relaxed_in": "r²SCAN", "starting_structure": "a calculated one from the Materials Project"}, "ground_state": {"method": "r²SCAN", "program": "our DFT code", "energy_above_hull_meV_per_atom": 0, "magnetic_order": "none"}, "notes_on_the_results": {"notes": ["Part of C 2p lies far down, among the s bands, which pull its lower mark down to −10.2 eV, and can pull its centre too, which comes out at −3.58 eV, so neither is given as a value."]}, "run_times": {"this_property": ["Our DFT code, r²SCAN single point with density of states, 2 runs (16 atoms, 147 k-points, 1,125-point k-mesh for the density of states): 24 s each on 16 vCPUs (AMD EPYC).", "Of these, the runs added for the analysis of the shells (methods run: r²SCAN) used 6.4 vCPU-minutes.", "Of these, the runs added for the analysis of the band edges (methods run: r²SCAN) used 6.4 vCPU-minutes.", "A calculation may also rest on runs that weren't added for it."]}}